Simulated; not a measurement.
{"material": "Al on InAlAs₂(110)", "family": "semiconductors under one contact", "design": {"semiconductor": "InAlAs2", "face": "(110)", "contact": "Al"}, "name": "Al on InAlAs₂(110)", "semiconductor": "InAlAs2", "semiconductor_face": "(110)", "contact": "Al", "contact_structure": "fcc", "contact_space_group": "Fm-3m", "spin": "none, so any magnetic order is left out", "terminating_element": null, "segregated_element": null, "method": "Periodic cells of alternating semiconductor and contact, each with two interfaces and its own orientation of the contact, which takes the strain. The learned potential PET-MAD chose each cell's endings and arrangement. Our DFT code then relaxed all but the semiconductor's middle in r²SCAN (PAW, 480 eV). A barrier joins r²SCAN's Fermi level to the bulk's HSE06 band edges through the electrostatic potential in that middle, with spin–orbit coupling in the valence edge. It and the interface energy are means of the cell's two interfaces. The interface energy is against the bulk semiconductor and the strained contact, whose strain energy is the learned potential's, at the chemical potentials given, which are in the middle of any range that is left free, and against the pure element for any added atoms. That with no reservoir has each cell at the potentials that favour it least, of those that the two crystals allow with the difference between the two mixed elements held as given. A relaxation has settled once its forces are under 0.12 eV/Å and the next step promises under 0.03 eV, or once they are under 0.35 eV/Å and two steps have gained under 0.03 eV.", "check_against_measurements": {"summary": "The calculated electron barriers were compared with 84 published values, for cleanly laid metals and a few silicides on 16 semiconductors, and their difference between two semiconductors under one contact was 0.42 eV off (root mean square), or 0.38 eV without two partly finished cases. Diamond, SiC, GaN and ZnO were then set aside, as their barriers had been 0.6 to 1.2 eV off in separate checks of changing the contact, and on the other eleven it was 0.30 eV off, against 0.58 eV for predicting none, with barriers that were 0.16 eV too low on average, and nearly 0.4 eV on ZnS, ZnTe and CdTe. The difference between two contacts on one III–V crystal was worse than predicting none, and so was that between two nitrides or other such compounds on Si or Ge. On Ge, counting a later comparison, six of the seven contacts that were calculated under 0.35 eV measure 0.49 to 0.60. The ordered alloys, InAs, GaSb, AlSb, AlP, BP, BAs, BeTe, CdSe, the polar faces of CdS, compound contacts on any of these but Si and Ge, hole barriers, interface energies and the effect of changing the face are unchecked.", "properties": {"electron barrier": {"bar": "missed, with an error in a change of 0.42 eV, against a bar of 0.40 and 1.50 for predicting no change, once two partly finished cases are counted", "least_change_taken_as_resolved": "0.45 eV"}}, "failed": {"a barrier's change between two contacts on one III–V crystal": "an error in a change of 0.22 eV, against a bar of 0.40 and 0.17 for predicting no change", "a barrier's change between two nitrides or other such compounds on Si or Ge": "an error in a change of 0.36 eV, against a bar of 0.40 and 0.26 for predicting no change"}}, "notes": ["arsenic's chemical potential is against its layers as r²SCAN relaxed them, which lie much further apart than in grey arsenic", "every interface is clean and at 0 K; the search lets the outer 3 to 4 Å of each crystal mix, which for a reactive metal can take up most or all of the contact, as that may be only 11 Å thick", "the search is short and can miss the lowest arrangement, and the barriers have no image lowering or band bending", "the k-mesh is shifted to leave out the zone's centre, so states at a band's very edge aren't sampled; a negative barrier means that the Fermi level lies in the band, and its size is rough", "VASP supplied the band edges' small steps from the k-mesh to the true extrema, and the spin–orbit shift", "the two mixed elements' chemical potentials differ as the energies of formation of InAs and AlAs do, or as nearly as the contact allows", "InAlAs₂ is an ordered crystal, which stands for the alloy with equal parts"], "electron_barrier_eV": 0.53, "hole_barrier_eV": 0.83, "hse06_band_gap_eV": 1.36, "interface_energy_J_per_m2": 0.93, "interface_energy_with_no_reservoir_J_per_m2": 0.93, "values_are": "means over the cells", "cells_without_a_result": 0, "barrier_standard_error_eV": 0.07, "barrier_standard_error_is": "from the 0.14 eV by which such a contact's cells usually scatter", "chemical_potentials_against_the_elements_eV": {"In": 0.0, "Al": 0.0, "As": -0.99}, "cells": [{"contact_face": "(100)", "contact_strains_percent": [4.5, -1.9], "area_angstrom2": 49.0, "formula": "Al54As26In12", "electron_barrier_eV": 0.48, "hole_barrier_eV": 0.88, "interface_energy_J_per_m2": 0.93, "k_mesh": [4, 4, 1], "largest_force_eV_per_angstrom": 0.042, "relaxation_settled": true, "thickest_mixed_layer_angstrom": 0.0, "contact_atoms": 40, "contact_atoms_over_3.6_angstrom_from_the_semiconductors": 30, "structure_from_the_learned_potential": {"lattice_angstrom": [[0.0, 5.901, 0.0], [-8.311, 0.0, 0.0], [4.125, -0.018, 41.21]], "species": ["Al", "Al", "Al", "Al", "Al", "Al", "Al", "Al", "Al", "Al", "Al", "Al", "As", "As", "Al", "As", "As", "In", "In", "Al", "Al", "As", "As", "As", "As", "In", "In", "Al", "As", "Al", "As", "As", "As", "In", "In", "Al", "As", "Al", "As", "As", "As", "In", "In", "Al", "As", "Al", "As", "As", "As", "In", "In", "Al", "Al", "As", "As", "As", "As", "In", "In", "Al", "Al", "As", "As", "Al", "Al", "Al", "Al", "Al", "Al", "Al", "Al", "Al", "Al", "Al", "Al", "Al", "Al", "Al", "Al", "Al", "Al", "Al", "Al", "Al", "Al", "Al", "Al", "Al", "Al", "Al", "Al", "Al"], "cartesian_positions_angstrom": [[-4.152, 3.554, -15.702], [-1.368, 3.408, -15.639], [-6.935, 3.408, -15.642], [-4.152, 0.592, -15.571], [-1.373, 0.586, -15.552], [-6.93, 0.587, -15.552], [0.007, 4.83, -13.822], [-2.794, 4.936, -13.702], [-5.505, 4.935, -13.703], [-5.563, 2.154, -13.695], [-2.747, 2.154, -13.694], [0.004, 5.854, -11.44], [-2.091, 1.337, -11.46], [-6.21, 1.337, -11.458], [-4.151, 5.796, -11.399], [0.006, 4.56, -9.34], [-4.15, 4.527, -9.307], [-2.069, 2.961, -9.367], [-6.232, 2.962, -9.366], [0.002, 5.904, -7.253], [-4.154, 5.913, -7.25], [-6.235, 1.349, -7.291], [-2.071, 1.349, -7.291], [-4.156, 4.554, -5.194], [0.0, 4.554, -5.194], [-6.233, 2.951, -5.194], [-2.078, 2.951, -5.194], [-4.156, 0.0, -3.117], [-6.233, 1.348, -3.117], [0.0, 0.0, -3.117], [-2.078, 1.348, -3.117], [-4.156, 4.554, -1.039], [0.0, 4.554, -1.039], [-6.233, 2.951, -1.039], [-2.078, 2.951, -1.039], [-4.156, 0.0, 1.039], [-6.233, 1.348, 1.039], [0.0, 0.0, 1.039], [-2.078, 1.348, 1.039], [-4.156, 4.554, 3.117], [0.0, 4.554, 3.117], [-6.233, 2.951, 3.117], [-2.078, 2.951, 3.117], [-4.156, 0.0, 5.194], [-6.233, 1.348, 5.194], [0.0, 0.0, 5.194], [-2.078, 1.348, 5.194], [-0.004, 4.546, 7.27], [-4.16, 4.543, 7.268], [-2.083, 2.945, 7.272], [-6.239, 2.944, 7.273], [-0.009, 5.906, 9.325], [-4.165, 5.894, 9.328], [-2.092, 1.34, 9.366], [-6.238, 1.34, 9.368], [-0.013, 4.52, 11.38], [-4.168, 4.55, 11.415], [-2.093, 2.952, 11.443], [-6.245, 2.953, 11.445], [-0.019, 5.779, 13.475], [-4.178, 5.844, 13.513], [-2.079, 1.322, 13.532], [-6.273, 1.323, 13.533], [-1.392, 4.916, 15.771], [-6.995, 4.907, 15.773], [-6.931, 2.126, 15.77], [-1.436, 2.131, 15.771], [-4.19, 4.817, 15.892], [-2.811, 0.568, 17.626], [-5.567, 0.565, 17.627], [-0.033, 0.572, 17.644], [-2.818, 3.392, 17.71], [-5.561, 3.392, 17.71], [-0.034, 3.531, 17.771], [-1.437, 4.992, 19.624], [-6.936, 4.991, 19.624], [-4.186, 4.967, 19.649], [-1.415, 1.993, 19.705], [-6.962, 1.993, 19.704], [-4.188, 1.991, 19.686], [-0.03, 3.506, 21.642], [-5.575, 3.507, 21.641], [-2.796, 3.507, 21.642], [-0.031, 0.488, 21.64], [-5.568, 0.506, 21.64], [-2.805, 0.507, 21.641], [-6.958, 1.991, 23.577], [-4.184, 1.989, 23.596], [-1.41, 1.99, 23.578], [-6.933, 4.992, 23.658], [-4.184, 4.967, 23.634], [-1.434, 4.993, 23.657]]}, "structure_relaxed_in_r2scan": {"lattice_angstrom": [[0.0, 5.901, 0.0], [-8.311, 0.0, 0.0], [4.118, -0.002, 41.134]], "species": ["Al", "Al", "Al", "Al", "Al", "Al", "Al", "Al", "Al", "Al", "Al", "Al", "As", "As", "Al", "As", "As", "In", "In", "Al", "Al", "As", "As", "As", "As", "In", "In", "Al", "As", "Al", "As", "As", "As", "In", "In", "Al", "As", "Al", "As", "As", "As", "In", "In", "Al", "As", "Al", "As", "As", "As", "In", "In", "Al", "Al", "As", "As", "As", "As", "In", "In", "Al", "Al", "As", "As", "Al", "Al", "Al", "Al", "Al", "Al", "Al", "Al", "Al", "Al", "Al", "Al", "Al", "Al", "Al", "Al", "Al", "Al", "Al", "Al", "Al", "Al", "Al", "Al", "Al", "Al", "Al", "Al", "Al"], "cartesian_positions_angstrom": [[-4.153, 3.561, -15.676], [-1.36, 3.396, -15.631], [-6.946, 3.396, -15.631], [-4.153, 0.561, -15.561], [-1.366, 0.579, -15.559], [-6.94, 0.58, -15.56], [0.003, 4.83, -13.817], [-2.799, 4.901, -13.714], [-5.507, 4.901, -13.713], [-5.573, 2.12, -13.71], [-2.734, 2.12, -13.709], [0.003, 5.857, -11.454], [-2.104, 1.341, -11.451], [-6.2, 1.34, -11.451], [-4.152, 5.812, -11.39], [0.003, 4.576, -9.338], [-4.152, 4.538, -9.298], [-2.07, 2.973, -9.378], [-6.235, 2.973, -9.378], [0.002, 5.911, -7.263], [-4.154, 5.921, -7.259], [-6.237, 1.361, -7.293], [-2.071, 1.361, -7.292], [-4.156, 4.554, -5.194], [0.0, 4.554, -5.194], [-6.233, 2.951, -5.194], [-2.078, 2.951, -5.194], [-4.156, 0.0, -3.117], [-6.233, 1.348, -3.117], [0.0, 0.0, -3.117], [-2.078, 1.348, -3.117], [-4.156, 4.554, -1.039], [0.0, 4.554, -1.039], [-6.233, 2.951, -1.039], [-2.078, 2.951, -1.039], [-4.156, 0.0, 1.039], [-6.233, 1.348, 1.039], [0.0, 0.0, 1.039], [-2.078, 1.348, 1.039], [-4.156, 4.554, 3.117], [0.0, 4.554, 3.117], [-6.233, 2.951, 3.117], [-2.078, 2.951, 3.117], [-4.156, 0.0, 5.194], [-6.233, 1.348, 5.194], [0.0, 0.0, 5.194], [-2.078, 1.348, 5.194], [-0.006, 4.55, 7.267], [-4.161, 4.547, 7.267], [-2.084, 2.945, 7.286], [-6.239, 2.945, 7.286], [-0.01, 5.91, 9.337], [-4.166, 5.899, 9.341], [-2.093, 1.351, 9.378], [-6.239, 1.351, 9.378], [-0.015, 4.528, 11.381], [-4.171, 4.566, 11.422], [-2.097, 2.962, 11.465], [-6.244, 2.962, 11.465], [-0.018, 5.8, 13.477], [-4.177, 5.848, 13.54], [-2.067, 1.328, 13.54], [-6.284, 1.332, 13.541], [-1.387, 4.891, 15.804], [-6.991, 4.888, 15.805], [-6.92, 2.107, 15.801], [-1.448, 2.109, 15.802], [-4.187, 4.822, 15.908], [-2.818, 0.57, 17.657], [-5.557, 0.569, 17.658], [-0.032, 0.552, 17.658], [-2.824, 3.387, 17.726], [-5.551, 3.387, 17.727], [-0.032, 3.553, 17.773], [-1.409, 4.972, 19.65], [-6.968, 4.972, 19.65], [-4.189, 4.95, 19.668], [-1.422, 1.983, 19.664], [-6.956, 1.983, 19.664], [-4.189, 1.988, 19.696], [-0.033, 3.482, 21.621], [-5.592, 3.505, 21.621], [-2.786, 3.505, 21.621], [-0.033, 0.495, 21.62], [-5.58, 0.503, 21.62], [-2.797, 0.502, 21.62], [-6.956, 1.985, 23.574], [-4.189, 1.99, 23.542], [-1.422, 1.985, 23.574], [-6.968, 4.975, 23.589], [-4.188, 4.954, 23.57], [-1.409, 4.975, 23.588]]}}, {"contact_face": "(110)", "contact_strains_percent": [-1.5, -1.9], "area_angstrom2": 98.1, "formula": "Al105As51In28", "electron_barrier_eV": 0.66, "hole_barrier_eV": 0.7, "interface_energy_J_per_m2": 1.0, "rough_electron_barriers_at_the_semiconductors_upper_and_lower_faces_from_the_field_in_its_middle_eV": [0.74, 0.58], "k_mesh": [4, 2, 1], "largest_force_eV_per_angstrom": 0.067, "relaxation_settled": true, "thickest_mixed_layer_angstrom": 0.0, "contact_atoms": 80, "contact_atoms_over_3.6_angstrom_from_the_semiconductors": 56, "structure_from_the_learned_potential": {"lattice_angstrom": [[8.311, 0.0, 0.0], [0.0, 11.803, 0.0], [-3.719, 3.207, 41.042]], "species": ["Al", "Al", "Al", "Al", "Al", "Al", "Al", "Al", "Al", "Al", "Al", "Al", "Al", "Al", "Al", "Al", "Al", "Al", "Al", "Al", "Al", "Al", "Al", "Al", "Al", "Al", "Al", "Al", "In", "In", "As", "As", "In", "In", "As", "Al", "As", "Al", "As", "Al", "Al", "As", "As", "As", "As", "As", "As", "In", "In", "In", "In", "Al", "Al", "Al", "Al", "As", "As", "As", "As", "As", "As", "As", "As", "In", "In", "In", "In", "Al", "As", "Al", "As", "Al", "As", "Al", "As", "As", "As", "As", "As", "In", "In", "In", "In", "Al", "As", "Al", "As", "Al", "As", "Al", "As", "As", "As", "As", "As", "In", "In", "In", "In", "Al", "As", "Al", "As", "Al", "As", "Al", "As", "As", "As", "As", "As", "In", "In", "In", "In", "Al", "Al", "Al", "Al", "As", "As", "As", "As", "As", "As", "Al", "As", "As", "In", "In", "In", "Al", "Al", "In", "Al", "Al", "Al", "Al", "Al", "Al", "Al", "Al", "Al", "Al", "Al", "Al", "Al", "Al", "Al", "Al", "Al", "Al", "Al", "Al", "Al", "Al", "Al", "Al", "Al", "Al", "Al", "Al", "Al", "Al", "Al", "Al", "Al", "Al", "Al", "Al", "Al", "Al", "Al", "Al", "Al", "Al", "Al", "Al", "Al", "Al", "Al", "Al", "Al", "Al"], "cartesian_positions_angstrom": [[0.837, 3.669, -18.654], [5.478, 2.347, -18.638], [4.535, 5.0, -18.631], [8.241, 6.299, -18.57], [1.778, 1.047, -18.555], [3.646, 7.609, -18.544], [7.305, 8.908, -18.532], [2.672, 10.227, -18.527], [6.404, 11.529, -18.524], [1.334, 8.266, -17.147], [3.167, 3.056, -17.159], [6.818, 4.343, -17.146], [7.791, 1.661, -17.126], [4.026, 0.376, -17.095], [5.022, 9.591, -17.066], [2.199, 5.645, -17.074], [0.389, 10.884, -17.05], [5.977, 6.927, -17.024], [5.463, 2.304, -15.929], [0.796, 3.655, -15.878], [3.629, 7.61, -15.733], [4.505, 5.01, -15.714], [7.416, 8.891, -15.683], [1.745, 1.068, -15.656], [8.245, 6.23, -15.538], [2.766, 10.338, -15.427], [6.256, 11.507, -15.396], [0.316, 10.905, -14.133], [1.438, 8.227, -13.973], [5.515, 8.336, -13.76], [4.498, 10.831, -13.665], [8.3, 4.572, -13.501], [2.187, 2.847, -13.485], [6.26, 2.854, -13.424], [4.198, 4.519, -13.305], [0.078, 11.718, -11.55], [2.037, 7.296, -11.507], [4.242, 11.836, -11.419], [6.208, 7.22, -11.454], [0.012, 5.894, -11.37], [4.104, 5.935, -11.32], [2.123, 1.313, -11.375], [6.35, 1.311, -11.345], [8.316, 10.458, -9.401], [4.162, 10.447, -9.376], [0.012, 4.556, -9.311], [4.146, 4.544, -9.296], [2.066, 8.867, -9.389], [6.241, 8.864, -9.385], [6.249, 2.969, -9.307], [2.079, 2.94, -9.309], [8.306, 11.786, -7.285], [4.155, 11.785, -7.276], [0.01, 5.924, -7.247], [4.162, 5.918, -7.244], [2.088, 7.266, -7.298], [6.242, 7.263, -7.296], [6.231, 1.332, -7.267], [2.074, 1.322, -7.26], [8.311, 10.455, -5.194], [8.311, 4.554, -5.194], [4.156, 10.455, -5.194], [4.156, 4.554, -5.194], [6.233, 8.852, -5.194], [6.233, 2.951, -5.194], [2.078, 8.852, -5.194], [2.078, 2.951, -5.194], [8.311, 0.0, -3.117], [6.233, 7.249, -3.117], [8.311, 5.901, -3.117], [6.233, 1.348, -3.117], [4.156, 0.0, -3.117], [2.078, 7.249, -3.117], [4.156, 5.901, -3.117], [2.078, 1.348, -3.117], [8.311, 10.455, -1.039], [8.311, 4.554, -1.039], [4.156, 10.455, -1.039], [4.156, 4.554, -1.039], [6.233, 8.852, -1.039], [6.233, 2.951, -1.039], [2.078, 8.852, -1.039], [2.078, 2.951, -1.039], [8.311, 0.0, 1.039], [6.233, 7.249, 1.039], [8.311, 5.901, 1.039], [6.233, 1.348, 1.039], [4.156, 0.0, 1.039], [2.078, 7.249, 1.039], [4.156, 5.901, 1.039], [2.078, 1.348, 1.039], [8.311, 10.455, 3.117], [8.311, 4.554, 3.117], [4.156, 10.455, 3.117], [4.156, 4.554, 3.117], [6.233, 8.852, 3.117], [6.233, 2.951, 3.117], [2.078, 8.852, 3.117], [2.078, 2.951, 3.117], [8.311, 0.0, 5.194], [6.233, 7.249, 5.194], [8.311, 5.901, 5.194], [6.233, 1.348, 5.194], [4.156, 0.0, 5.194], [2.078, 7.249, 5.194], [4.156, 5.901, 5.194], [2.078, 1.348, 5.194], [4.15, 4.498, 7.203], [8.299, 4.518, 7.229], [4.158, 10.45, 7.263], [0.0, 10.471, 7.287], [2.074, 8.863, 7.275], [6.242, 8.85, 7.3], [6.226, 2.906, 7.31], [2.059, 2.904, 7.321], [4.217, 5.884, 9.204], [0.005, 5.924, 9.235], [4.128, 11.744, 9.358], [8.249, 11.805, 9.376], [2.115, 7.202, 9.323], [6.243, 7.265, 9.41], [6.176, 1.332, 9.442], [2.06, 1.32, 9.478], [0.089, 4.385, 11.129], [4.184, 4.43, 11.177], [2.146, 3.024, 11.249], [8.23, 10.315, 11.348], [4.086, 10.377, 11.417], [2.036, 8.7, 11.492], [6.299, 2.822, 11.649], [6.141, 8.681, 11.699], [3.33, 5.885, 13.006], [0.837, 5.204, 13.292], [3.626, 11.972, 13.54], [8.24, 10.867, 13.754], [2.613, 2.983, 13.885], [5.565, 7.001, 13.889], [0.997, 7.916, 13.921], [7.208, 1.614, 13.941], [6.934, 8.91, 15.209], [1.258, 0.93, 15.242], [2.166, 10.089, 15.276], [5.955, 11.431, 15.276], [7.69, 6.139, 15.28], [4.933, 2.246, 15.289], [4.148, 4.844, 15.333], [0.315, 3.547, 15.337], [3.236, 7.523, 15.332], [4.548, 9.514, 16.632], [1.795, 5.553, 16.698], [3.587, 0.296, 16.733], [2.633, 2.902, 16.719], [5.487, 6.895, 16.721], [0.807, 8.126, 16.718], [6.346, 4.197, 16.748], [7.27, 1.598, 16.747], [8.256, 10.8, 16.79], [2.232, 10.136, 18.172], [6.82, 8.836, 18.13], [3.152, 7.538, 18.149], [1.284, 0.979, 18.174], [5.899, 11.457, 18.174], [0.369, 3.579, 18.176], [4.973, 2.266, 18.19], [7.751, 6.196, 18.152], [4.059, 4.889, 18.171], [8.223, 10.811, 19.603], [4.527, 9.498, 19.595], [0.821, 8.186, 19.58], [7.287, 1.621, 19.64], [3.588, 0.313, 19.6], [6.37, 4.237, 19.599], [2.666, 2.933, 19.633], [5.442, 6.87, 19.588], [1.757, 5.558, 19.559], [5.906, 11.463, 21.056], [2.222, 10.167, 21.056], [6.831, 8.862, 21.034], [4.972, 2.276, 21.062], [1.285, 0.973, 21.082], [4.06, 4.892, 21.039], [0.362, 3.593, 21.067], [3.124, 7.533, 21.023], [7.755, 6.212, 21.024]]}, "structure_relaxed_in_r2scan": {"lattice_angstrom": [[8.311, 0.0, 0.0], [0.0, 11.803, 0.0], [-3.741, 3.233, 41.158]], "species": ["Al", "Al", "Al", "Al", "Al", "Al", "Al", "Al", "Al", "Al", "Al", "Al", "Al", "Al", "Al", "Al", "Al", "Al", "Al", "Al", "Al", "Al", "Al", "Al", "Al", "Al", "Al", "Al", "In", "In", "As", "As", "In", "In", "As", "Al", "As", "Al", "As", "Al", "Al", "As", "As", "As", "As", "As", "As", "In", "In", "In", "In", "Al", "Al", "Al", "Al", "As", "As", "As", "As", "As", "As", "As", "As", "In", "In", "In", "In", "Al", "As", "Al", "As", "Al", "As", "Al", "As", "As", "As", "As", "As", "In", "In", "In", "In", "Al", "As", "Al", "As", "Al", "As", "Al", "As", "As", "As", "As", "As", "In", "In", "In", "In", "Al", "As", "Al", "As", "Al", "As", "Al", "As", "As", "As", "As", "As", "In", "In", "In", "In", "Al", "Al", "Al", "Al", "As", "As", "As", "As", "As", "As", "Al", "As", "As", "In", "In", "In", "Al", "Al", "In", "Al", "Al", "Al", "Al", "Al", "Al", "Al", "Al", "Al", "Al", "Al", "Al", "Al", "Al", "Al", "Al", "Al", "Al", "Al", "Al", "Al", "Al", "Al", "Al", "Al", "Al", "Al", "Al", "Al", "Al", "Al", "Al", "Al", "Al", "Al", "Al", "Al", "Al", "Al", "Al", "Al", "Al", "Al", "Al", "Al", "Al", "Al", "Al", "Al", "Al"], "cartesian_positions_angstrom": [[0.865, 3.657, -18.712], [5.489, 2.321, -18.693], [4.552, 4.987, -18.689], [8.252, 6.285, -18.642], [1.801, 1.032, -18.633], [3.651, 7.608, -18.627], [7.313, 8.889, -18.62], [2.686, 10.226, -18.62], [6.432, 11.506, -18.62], [1.351, 8.265, -17.208], [3.175, 3.028, -17.195], [6.824, 4.318, -17.201], [7.801, 1.639, -17.183], [4.044, 0.37, -17.142], [5.036, 9.583, -17.138], [2.214, 5.638, -17.116], [0.398, 10.859, -17.077], [5.978, 6.895, -17.072], [5.472, 2.285, -15.923], [0.8, 3.628, -15.869], [3.62, 7.602, -15.755], [4.497, 4.998, -15.702], [7.405, 8.874, -15.683], [1.753, 1.073, -15.658], [8.249, 6.213, -15.56], [2.827, 10.352, -15.413], [6.18, 11.483, -15.341], [0.304, 10.907, -14.113], [1.465, 8.238, -13.935], [5.502, 8.368, -13.739], [4.46, 10.83, -13.576], [8.298, 4.598, -13.484], [2.164, 2.829, -13.463], [6.247, 2.888, -13.415], [4.164, 4.522, -13.305], [0.074, 11.733, -11.547], [2.029, 7.297, -11.476], [4.228, 11.87, -11.374], [6.198, 7.231, -11.443], [0.0, 5.908, -11.355], [4.102, 5.931, -11.317], [2.107, 1.334, -11.337], [6.343, 1.332, -11.344], [8.306, 10.47, -9.394], [4.154, 10.456, -9.35], [-0.001, 4.565, -9.3], [4.146, 4.551, -9.286], [2.056, 8.882, -9.379], [6.235, 8.871, -9.385], [6.245, 2.973, -9.311], [2.071, 2.968, -9.297], [8.304, 11.792, -7.285], [4.155, 11.796, -7.269], [0.006, 5.931, -7.247], [4.161, 5.924, -7.246], [2.086, 7.274, -7.292], [6.238, 7.274, -7.29], [6.229, 1.343, -7.262], [2.071, 1.334, -7.257], [8.311, 10.455, -5.194], [8.311, 4.554, -5.194], [4.156, 10.455, -5.194], [4.156, 4.554, -5.194], [6.233, 8.852, -5.194], [6.233, 2.951, -5.194], [2.078, 8.852, -5.194], [2.078, 2.951, -5.194], [8.311, 0.0, -3.117], [6.233, 7.249, -3.117], [8.311, 5.901, -3.117], [6.233, 1.348, -3.117], [4.156, 0.0, -3.117], [2.078, 7.249, -3.117], [4.156, 5.901, -3.117], [2.078, 1.348, -3.117], [8.311, 10.455, -1.039], [8.311, 4.554, -1.039], [4.156, 10.455, -1.039], [4.156, 4.554, -1.039], [6.233, 8.852, -1.039], [6.233, 2.951, -1.039], [2.078, 8.852, -1.039], [2.078, 2.951, -1.039], [8.311, 0.0, 1.039], [6.233, 7.249, 1.039], [8.311, 5.901, 1.039], [6.233, 1.348, 1.039], [4.156, 0.0, 1.039], [2.078, 7.249, 1.039], [4.156, 5.901, 1.039], [2.078, 1.348, 1.039], [8.311, 10.455, 3.117], [8.311, 4.554, 3.117], [4.156, 10.455, 3.117], [4.156, 4.554, 3.117], [6.233, 8.852, 3.117], [6.233, 2.951, 3.117], [2.078, 8.852, 3.117], [2.078, 2.951, 3.117], [8.311, 0.0, 5.194], [6.233, 7.249, 5.194], [8.311, 5.901, 5.194], [6.233, 1.348, 5.194], [4.156, 0.0, 5.194], [2.078, 7.249, 5.194], [4.156, 5.901, 5.194], [2.078, 1.348, 5.194], [4.139, 4.496, 7.192], [8.297, 4.515, 7.221], [4.155, 10.444, 7.25], [-0.003, 10.468, 7.274], [2.072, 8.862, 7.278], [6.241, 8.85, 7.304], [6.218, 2.916, 7.305], [2.056, 2.902, 7.322], [4.201, 5.881, 9.201], [0.005, 5.922, 9.233], [4.127, 11.749, 9.34], [8.233, 11.817, 9.354], [2.107, 7.213, 9.32], [6.235, 7.259, 9.4], [6.166, 1.348, 9.417], [2.053, 1.318, 9.462], [0.081, 4.375, 11.12], [4.166, 4.419, 11.158], [2.133, 3.018, 11.229], [8.178, 10.337, 11.312], [4.071, 10.37, 11.38], [1.986, 8.745, 11.465], [6.286, 2.816, 11.643], [6.122, 8.667, 11.694], [3.341, 5.852, 13.012], [0.83, 5.167, 13.275], [3.621, 11.974, 13.485], [8.242, 10.863, 13.706], [2.632, 2.968, 13.871], [5.582, 6.975, 13.883], [1.044, 7.869, 13.869], [7.249, 1.602, 13.914], [6.982, 8.908, 15.2], [1.292, 0.902, 15.199], [2.172, 10.08, 15.232], [5.934, 11.417, 15.237], [7.745, 6.138, 15.298], [4.962, 2.243, 15.27], [4.146, 4.838, 15.359], [0.339, 3.535, 15.35], [3.247, 7.512, 15.334], [4.548, 9.511, 16.673], [1.807, 5.539, 16.751], [3.594, 0.274, 16.775], [2.66, 2.885, 16.756], [5.492, 6.876, 16.755], [0.842, 8.146, 16.754], [6.354, 4.209, 16.802], [7.274, 1.587, 16.765], [8.266, 10.804, 16.782], [2.234, 10.134, 18.214], [6.83, 8.844, 18.186], [3.157, 7.535, 18.2], [1.287, 0.97, 18.229], [5.897, 11.454, 18.21], [0.375, 3.566, 18.223], [4.989, 2.254, 18.228], [7.751, 6.198, 18.218], [4.057, 4.866, 18.247], [8.223, 10.805, 19.637], [4.518, 9.505, 19.646], [0.816, 8.186, 19.628], [7.291, 1.612, 19.686], [3.591, 0.314, 19.654], [6.378, 4.238, 19.66], [2.672, 2.93, 19.652], [5.449, 6.868, 19.652], [1.754, 5.556, 19.62], [5.893, 11.473, 21.066], [2.215, 10.17, 21.065], [6.823, 8.865, 21.057], [4.964, 2.273, 21.071], [1.287, 0.978, 21.098], [4.053, 4.886, 21.068], [0.373, 3.59, 21.088], [3.115, 7.523, 21.048], [7.754, 6.212, 21.066]]}}, {"contact_face": "(110)", "contact_strains_percent": [4.5, 4.1], "area_angstrom2": 49.0, "formula": "Al51As26In12", "electron_barrier_eV": 0.48, "hole_barrier_eV": 0.88, "interface_energy_J_per_m2": 0.83, "k_mesh": [4, 4, 1], "largest_force_eV_per_angstrom": 0.027, "relaxation_settled": true, "thickest_mixed_layer_angstrom": 0.0, "contact_atoms": 39, "contact_atoms_over_3.6_angstrom_from_the_semiconductors": 25, "structure_from_the_learned_potential": {"lattice_angstrom": [[4.156, 5.901, 0.0], [-4.156, 5.901, 0.0], [3.919, -0.025, 40.351]], "species": ["Al", "Al", "Al", "Al", "Al", "Al", "Al", "Al", "Al", "Al", "Al", "In", "In", "As", "As", "Al", "As", "Al", "Al", "As", "As", "As", "In", "In", "Al", "Al", "As", "As", "As", "As", "In", "In", "Al", "As", "Al", "As", "As", "As", "In", "In", "Al", "As", "Al", "As", "As", "As", "In", "In", "Al", "As", "Al", "As", "As", "As", "In", "In", "Al", "Al", "As", "As", "As", "As", "Al", "Al", "Al", "Al", "Al", "Al", "Al", "Al", "Al", "Al", "Al", "Al", "Al", "Al", "Al", "Al", "Al", "Al", "Al", "Al", "Al", "Al", "Al", "Al", "Al", "Al", "Al"], "cartesian_positions_angstrom": [[-0.822, 7.753, -18.544], [3.342, 4.783, -18.53], [-0.81, 4.767, -18.528], [-0.817, 1.847, -18.485], [1.287, 6.214, -17.117], [1.291, 9.254, -17.076], [-2.842, 6.253, -17.071], [1.278, 3.356, -17.042], [-0.822, 7.743, -15.894], [-0.643, 10.683, -15.766], [-0.711, 4.989, -15.735], [-0.897, 1.754, -15.556], [-2.055, 8.695, -13.588], [0.099, 10.309, -13.378], [-0.043, 4.436, -13.368], [2.127, 8.882, -13.346], [2.079, 7.264, -11.502], [-0.008, 11.791, -11.406], [-0.001, 5.921, -11.399], [-2.093, 7.215, -11.416], [0.008, 4.561, -9.341], [-0.007, 10.45, -9.338], [2.082, 8.858, -9.372], [-2.082, 8.854, -9.35], [0.001, 5.905, -7.26], [-0.002, 11.803, -7.261], [2.079, 7.254, -7.291], [-2.08, 7.244, -7.278], [0.0, 10.455, -5.194], [0.0, 4.554, -5.194], [2.078, 2.951, -5.194], [2.078, 8.852, -5.194], [4.156, 5.901, -3.117], [-2.078, 7.249, -3.117], [0.0, 5.901, -3.117], [2.078, 7.249, -3.117], [0.0, 10.455, -1.039], [0.0, 4.554, -1.039], [2.078, 2.951, -1.039], [2.078, 8.852, -1.039], [4.156, 5.901, 1.039], [-2.078, 7.249, 1.039], [0.0, 5.901, 1.039], [2.078, 7.249, 1.039], [0.0, 10.455, 3.117], [0.0, 4.554, 3.117], [2.078, 2.951, 3.117], [2.078, 8.852, 3.117], [4.156, 5.901, 5.194], [-2.078, 7.249, 5.194], [0.0, 5.901, 5.194], [2.078, 7.249, 5.194], [0.005, 4.533, 7.25], [-0.007, 10.448, 7.266], [2.07, 8.845, 7.277], [-2.074, 8.824, 7.302], [-0.013, 5.882, 9.298], [0.002, 11.781, 9.337], [2.079, 7.254, 9.418], [-2.089, 7.239, 9.441], [0.021, 4.301, 11.26], [-0.005, 10.236, 11.264], [-2.025, 8.75, 11.393], [1.981, 8.728, 11.427], [1.039, 6.348, 12.488], [3.221, 4.892, 13.556], [-1.083, 7.662, 13.62], [-1.005, 4.745, 13.708], [-1.067, 1.829, 13.731], [1.066, 3.306, 14.889], [-3.106, 6.23, 14.887], [0.998, 9.194, 14.93], [1.014, 6.2, 15.106], [3.088, 4.762, 16.359], [-1.061, 1.822, 16.4], [-1.07, 4.746, 16.439], [-1.062, 7.714, 16.348], [1.015, 6.248, 17.798], [0.995, 9.179, 17.712], [-3.141, 6.244, 17.679], [1.025, 3.285, 17.701], [-1.067, 7.715, 19.109], [3.09, 4.761, 19.101], [-1.05, 1.816, 19.108], [-1.08, 4.756, 19.127], [1.02, 3.284, 20.497], [1.019, 6.242, 20.53], [1.012, 9.184, 20.508], [-3.139, 6.247, 20.478]]}, "structure_relaxed_in_r2scan": {"lattice_angstrom": [[4.156, 5.901, 0.0], [-4.156, 5.901, 0.0], [3.966, -0.049, 40.093]], "species": ["Al", "Al", "Al", "Al", "Al", "Al", "Al", "Al", "Al", "Al", "Al", "In", "In", "As", "As", "Al", "As", "Al", "Al", "As", "As", "As", "In", "In", "Al", "Al", "As", "As", "As", "As", "In", "In", "Al", "As", "Al", "As", "As", "As", "In", "In", "Al", "As", "Al", "As", "As", "As", "In", "In", "Al", "As", "Al", "As", "As", "As", "In", "In", "Al", "Al", "As", "As", "As", "As", "Al", "Al", "Al", "Al", "Al", "Al", "Al", "Al", "Al", "Al", "Al", "Al", "Al", "Al", "Al", "Al", "Al", "Al", "Al", "Al", "Al", "Al", "Al", "Al", "Al", "Al", "Al"], "cartesian_positions_angstrom": [[-0.863, 7.722, -18.455], [3.301, 4.78, -18.443], [-0.845, 4.745, -18.432], [-0.853, 1.833, -18.403], [1.254, 6.185, -17.118], [1.21, 9.247, -17.108], [-2.844, 6.242, -17.067], [1.281, 3.323, -17.083], [-0.833, 7.724, -15.878], [-0.667, 10.71, -15.732], [-0.74, 5.026, -15.705], [-0.98, 1.728, -15.592], [-2.032, 8.718, -13.584], [0.142, 10.299, -13.381], [-0.018, 4.437, -13.37], [2.167, 8.879, -13.352], [2.105, 7.266, -11.507], [0.016, 11.783, -11.419], [0.022, 5.92, -11.406], [-2.073, 7.221, -11.426], [0.019, 4.565, -9.341], [0.014, 10.453, -9.34], [2.099, 8.848, -9.389], [-2.064, 8.855, -9.369], [0.009, 5.907, -7.267], [0.009, 11.804, -7.269], [2.088, 7.261, -7.288], [-2.071, 7.257, -7.28], [0.0, 10.455, -5.194], [0.0, 4.554, -5.194], [2.078, 2.951, -5.194], [2.078, 8.852, -5.194], [4.156, 5.901, -3.117], [-2.078, 7.249, -3.117], [0.0, 5.901, -3.117], [2.078, 7.249, -3.117], [0.0, 10.455, -1.039], [0.0, 4.554, -1.039], [2.078, 2.951, -1.039], [2.078, 8.852, -1.039], [4.156, 5.901, 1.039], [-2.078, 7.249, 1.039], [0.0, 5.901, 1.039], [2.078, 7.249, 1.039], [0.0, 10.455, 3.117], [0.0, 4.554, 3.117], [2.078, 2.951, 3.117], [2.078, 8.852, 3.117], [4.156, 5.901, 5.194], [-2.078, 7.249, 5.194], [0.0, 5.901, 5.194], [2.078, 7.249, 5.194], [0.016, 4.553, 7.255], [-0.008, 10.476, 7.28], [2.075, 8.859, 7.294], [-2.065, 8.825, 7.319], [0.012, 5.906, 9.318], [-0.016, 11.828, 9.362], [2.076, 7.338, 9.468], [-2.075, 7.256, 9.454], [0.06, 4.303, 11.254], [-0.023, 10.298, 11.301], [-1.988, 8.778, 11.399], [1.941, 8.793, 11.521], [0.992, 6.381, 12.489], [3.186, 4.892, 13.595], [-1.126, 7.616, 13.628], [-0.994, 4.678, 13.69], [-1.051, 1.818, 13.743], [1.031, 3.247, 14.926], [-3.116, 6.198, 14.919], [1.009, 9.127, 14.938], [1.011, 6.14, 15.08], [3.09, 4.701, 16.282], [-1.076, 1.754, 16.329], [-1.08, 4.689, 16.338], [-1.062, 7.666, 16.279], [1.017, 6.182, 17.709], [0.996, 9.144, 17.631], [-3.154, 6.191, 17.598], [1.008, 3.256, 17.624], [-1.051, 7.658, 18.997], [3.078, 4.733, 18.982], [-1.061, 1.761, 18.982], [-1.084, 4.704, 18.986], [1.021, 3.27, 20.339], [1.035, 6.197, 20.377], [1.025, 9.153, 20.347], [-3.134, 6.188, 20.318]]}}, {"contact_face": "(111)", "contact_strains_percent": [-1.9, -3.5], "area_angstrom2": 98.1, "formula": "Al114As52In27", "electron_barrier_eV": 0.52, "hole_barrier_eV": 0.84, "interface_energy_J_per_m2": 0.96, "rough_electron_barriers_at_the_semiconductors_upper_and_lower_faces_from_the_field_in_its_middle_eV": [0.45, 0.6], "k_mesh": [4, 2, 1], "largest_force_eV_per_angstrom": 0.057, "relaxation_settled": true, "thickest_mixed_layer_angstrom": 0.0, "contact_atoms": 90, "contact_atoms_over_3.6_angstrom_from_the_semiconductors": 64, "structure_from_the_learned_potential": {"lattice_angstrom": [[-8.311, 0.0, 0.0], [-4.156, -11.803, 0.0], [0.017, 5.612, 41.965]], "species": ["Al", "Al", "Al", "Al", "Al", "Al", "Al", "Al", "Al", "Al", "Al", "Al", "Al", "Al", "Al", "Al", "Al", "Al", "Al", "Al", "Al", "Al", "Al", "Al", "Al", "Al", "Al", "Al", "Al", "Al", "In", "In", "In", "As", "As", "As", "As", "In", "As", "Al", "Al", "As", "As", "Al", "Al", "As", "As", "As", "As", "As", "In", "In", "In", "In", "Al", "Al", "Al", "Al", "As", "As", "As", "As", "As", "As", "As", "As", "In", "In", "In", "In", "Al", "As", "Al", "As", "Al", "As", "Al", "As", "As", "As", "As", "As", "In", "In", "In", "In", "Al", "As", "Al", "As", "Al", "As", "Al", "As", "As", "As", "As", "As", "In", "In", "In", "In", "Al", "As", "Al", "As", "Al", "As", "Al", "As", "As", "As", "As", "As", "In", "In", "In", "In", "Al", "Al", "As", "Al", "Al", "As", "As", "As", "As", "As", "In", "As", "As", "In", "In", "Al", "Al", "Al", "Al", "Al", "Al", "Al", "Al", "Al", "Al", "Al", "Al", "Al", "Al", "Al", "Al", "Al", "Al", "Al", "Al", "Al", "Al", "Al", "Al", "Al", "Al", "Al", "Al", "Al", "Al", "Al", "Al", "Al", "Al", "Al", "Al", "Al", "Al", "Al", "Al", "Al", "Al", "Al", "Al", "Al", "Al", "Al", "Al", "Al", "Al", "Al", "Al", "Al", "Al", "Al", "Al", "Al", "Al", "Al", "Al"], "cartesian_positions_angstrom": [[-3.493, -7.282, -18.725], [-9.028, -7.282, -18.722], [-6.262, -7.303, -18.721], [-7.661, -4.946, -18.627], [-4.861, -4.947, -18.626], [-7.671, -0.233, -18.586], [-6.261, -2.592, -18.572], [-4.851, -0.232, -18.569], [-4.887, -9.678, -18.614], [-10.411, -9.678, -18.585], [-7.636, -9.682, -18.598], [-2.106, -0.236, -18.504], [-2.105, -4.972, -18.508], [-9.041, -2.583, -18.499], [-3.481, -2.584, -18.498], [-10.422, -7.928, -16.468], [-6.26, -5.774, -16.402], [-6.273, -0.983, -16.329], [-4.853, -8.061, -16.406], [-7.673, -8.059, -16.403], [-11.802, -10.411, -16.239], [-7.65, -3.458, -16.222], [-4.872, -3.457, -16.222], [-2.106, -3.522, -16.159], [-9.077, -10.396, -16.167], [-6.278, -10.429, -16.087], [-0.71, -0.986, -15.907], [-3.522, -0.978, -15.9], [-3.567, -5.814, -15.508], [-8.95, -5.812, -15.506], [-6.229, -8.795, -13.706], [-10.361, -8.973, -13.68], [-6.232, -3.05, -13.621], [-8.329, -1.384, -13.484], [-4.132, -1.392, -13.467], [-4.078, -7.196, -13.438], [-8.362, -7.174, -13.44], [-2.073, -3.08, -13.413], [-6.23, -10.392, -11.552], [-8.331, 0.026, -11.454], [-4.129, 0.026, -11.448], [-10.384, -10.466, -11.494], [-6.226, -4.575, -11.453], [-4.165, -5.933, -11.331], [-8.289, -5.927, -11.325], [-2.072, -4.635, -11.328], [-8.311, -1.315, -9.37], [-4.145, -1.314, -9.365], [-8.294, -7.287, -9.294], [-4.163, -7.285, -9.295], [-6.228, -2.916, -9.392], [-10.386, -8.867, -9.384], [-6.229, -8.892, -9.373], [-2.074, -2.92, -9.33], [-8.305, -0.0, -7.265], [-4.158, 0.001, -7.263], [-8.303, -5.893, -7.252], [-4.161, -5.893, -7.252], [-6.232, -4.532, -7.305], [-10.387, -10.456, -7.287], [-6.231, -10.469, -7.278], [-2.076, -4.554, -7.274], [-8.311, -7.249, -5.194], [-4.156, -7.249, -5.194], [-4.156, -1.348, -5.194], [-8.311, -1.348, -5.194], [-10.389, -8.852, -5.194], [-6.233, -8.852, -5.194], [-6.233, -2.951, -5.194], [-2.078, -2.951, -5.194], [-8.311, -5.901, -3.117], [-10.389, -10.455, -3.117], [-4.156, -5.901, -3.117], [-6.233, -10.455, -3.117], [-4.156, 0.0, -3.117], [-6.233, -4.554, -3.117], [0.0, 0.0, -3.117], [-2.078, -4.554, -3.117], [-8.311, -7.249, -1.039], [-4.156, -7.249, -1.039], [-4.156, -1.348, -1.039], [-8.311, -1.348, -1.039], [-10.389, -8.852, -1.039], [-6.233, -8.852, -1.039], [-6.233, -2.951, -1.039], [-2.078, -2.951, -1.039], [-8.311, -5.901, 1.039], [-10.389, -10.455, 1.039], [-4.156, -5.901, 1.039], [-6.233, -10.455, 1.039], [-4.156, 0.0, 1.039], [-6.233, -4.554, 1.039], [0.0, 0.0, 1.039], [-2.078, -4.554, 1.039], [-8.311, -7.249, 3.117], [-4.156, -7.249, 3.117], [-4.156, -1.348, 3.117], [-8.311, -1.348, 3.117], [-10.389, -8.852, 3.117], [-6.233, -8.852, 3.117], [-6.233, -2.951, 3.117], [-2.078, -2.951, 3.117], [-8.311, -5.901, 5.194], [-10.389, -10.455, 5.194], [-4.156, -5.901, 5.194], [-6.233, -10.455, 5.194], [-4.156, 0.0, 5.194], [-6.233, -4.554, 5.194], [0.0, 0.0, 5.194], [-2.078, -4.554, 5.194], [-8.313, -7.275, 7.252], [-4.16, -7.275, 7.252], [-8.335, -1.342, 7.278], [-4.133, -1.342, 7.28], [-6.235, -2.919, 7.251], [-10.393, -8.841, 7.24], [-6.238, -8.875, 7.304], [-2.08, -2.995, 7.314], [-8.31, -5.989, 9.341], [-4.166, -5.984, 9.341], [-6.239, -4.665, 9.242], [-8.331, 0.07, 9.306], [-4.148, 0.069, 9.309], [-10.394, -10.411, 9.343], [-2.081, -4.643, 9.424], [-6.238, -10.362, 9.504], [-4.22, -1.355, 11.289], [-8.267, -1.349, 11.288], [-6.248, -3.078, 11.277], [-4.365, -7.322, 11.466], [-8.119, -7.325, 11.47], [-2.087, -2.938, 11.442], [-10.4, -8.891, 11.487], [-6.24, -9.01, 11.612], [-7.695, -5.693, 13.47], [-4.782, -5.697, 13.473], [-7.665, -0.9, 13.709], [-4.814, -0.899, 13.711], [-10.398, -10.398, 13.878], [-4.905, -10.278, 13.888], [-7.581, -10.275, 13.895], [-9.012, -3.364, 13.984], [-3.471, -3.367, 13.99], [-9.007, -8.002, 14.057], [-3.471, -8.004, 14.054], [-6.239, -3.366, 14.012], [-2.085, -0.898, 14.07], [-2.083, -5.698, 14.133], [-6.247, -6.459, 15.71], [-6.242, -1.684, 16.249], [-11.793, -11.143, 16.246], [-9.005, -11.144, 16.248], [-4.886, -8.762, 16.298], [-7.6, -8.762, 16.305], [-6.243, -11.106, 16.283], [-3.492, -1.712, 16.28], [-8.992, -1.712, 16.28], [-2.087, -4.076, 16.312], [-7.608, -4.112, 16.305], [-10.398, -8.801, 16.356], [-4.879, -4.113, 16.308], [-3.523, -6.431, 16.358], [-8.966, -6.431, 16.364], [-6.243, -0.118, 18.617], [-0.697, -0.123, 18.612], [-7.622, -2.5, 18.622], [-3.476, -0.122, 18.611], [-2.086, -2.487, 18.624], [-9.011, -4.854, 18.671], [-4.863, -2.5, 18.621], [-3.475, -4.854, 18.669], [-10.399, -7.211, 18.688], [-6.244, -4.881, 18.619], [-4.874, -7.216, 18.682], [-3.48, -9.576, 18.656], [-7.612, -7.215, 18.687], [-6.242, -9.573, 18.667], [-9.005, -9.576, 18.658], [-7.627, -0.904, 20.932], [-2.088, -0.901, 20.93], [-9.012, -3.278, 20.998], [-4.861, -0.904, 20.931], [-3.473, -3.279, 20.996], [-2.087, -5.64, 21.052], [-6.245, -3.294, 20.952], [-4.864, -5.642, 21.024], [-3.478, -8.002, 21.032], [-7.624, -5.641, 21.029], [-6.243, -7.998, 21.067], [-4.871, -10.346, 21.042], [-9.01, -8.0, 21.039], [-7.616, -10.346, 21.041], [-10.398, -10.353, 21.036]]}, "structure_relaxed_in_r2scan": {"lattice_angstrom": [[-8.311, 0.0, 0.0], [-4.156, -11.803, 0.0], [-0.015, 5.696, 41.949]], "species": ["Al", "Al", "Al", "Al", "Al", "Al", "Al", "Al", "Al", "Al", "Al", "Al", "Al", "Al", "Al", "Al", "Al", "Al", "Al", "Al", "Al", "Al", "Al", "Al", "Al", "Al", "Al", "Al", "Al", "Al", "In", "In", "In", "As", "As", "As", "As", "In", "As", "Al", "Al", "As", "As", "Al", "Al", "As", "As", "As", "As", "As", "In", "In", "In", "In", "Al", "Al", "Al", "Al", "As", "As", "As", "As", "As", "As", "As", "As", "In", "In", "In", "In", "Al", "As", "Al", "As", "Al", "As", "Al", "As", "As", "As", "As", "As", "In", "In", "In", "In", "Al", "As", "Al", "As", "Al", "As", "Al", "As", "As", "As", "As", "As", "In", "In", "In", "In", "Al", "As", "Al", "As", "Al", "As", "Al", "As", "As", "As", "As", "As", "In", "In", "In", "In", "Al", "Al", "As", "Al", "Al", "As", "As", "As", "As", "As", "In", "As", "As", "In", "In", "Al", "Al", "Al", "Al", "Al", "Al", "Al", "Al", "Al", "Al", "Al", "Al", "Al", "Al", "Al", "Al", "Al", "Al", "Al", "Al", "Al", "Al", "Al", "Al", "Al", "Al", "Al", "Al", "Al", "Al", "Al", "Al", "Al", "Al", "Al", "Al", "Al", "Al", "Al", "Al", "Al", "Al", "Al", "Al", "Al", "Al", "Al", "Al", "Al", "Al", "Al", "Al", "Al", "Al", "Al", "Al", "Al", "Al", "Al", "Al"], "cartesian_positions_angstrom": [[-3.48, -7.304, -18.731], [-9.026, -7.305, -18.732], [-6.247, -7.326, -18.716], [-7.657, -4.959, -18.642], [-4.841, -4.972, -18.641], [-7.671, -0.257, -18.613], [-6.243, -2.614, -18.618], [-4.829, -0.251, -18.598], [-4.877, -9.698, -18.625], [-10.404, -9.707, -18.587], [-7.618, -9.705, -18.624], [-2.086, -0.264, -18.542], [-2.095, -4.988, -18.5], [-9.031, -2.616, -18.549], [-3.466, -2.61, -18.541], [-10.415, -7.961, -16.467], [-6.273, -5.779, -16.391], [-6.268, -0.983, -16.372], [-4.86, -8.075, -16.415], [-7.675, -8.067, -16.414], [-11.785, -10.406, -16.187], [-7.652, -3.461, -16.24], [-4.878, -3.463, -16.236], [-2.098, -3.523, -16.141], [-9.052, -10.396, -16.187], [-6.265, -10.421, -16.08], [-0.687, -0.988, -15.902], [-3.526, -0.985, -15.908], [-3.563, -5.809, -15.548], [-8.944, -5.808, -15.527], [-6.237, -8.781, -13.693], [-10.388, -8.968, -13.667], [-6.25, -3.038, -13.626], [-8.345, -1.371, -13.46], [-4.152, -1.372, -13.462], [-4.082, -7.172, -13.443], [-8.392, -7.171, -13.436], [-2.091, -3.047, -13.408], [-6.238, -10.375, -11.536], [-8.343, 0.032, -11.445], [-4.134, 0.033, -11.445], [-10.395, -10.46, -11.487], [-6.237, -4.558, -11.457], [-4.17, -5.916, -11.337], [-8.303, -5.914, -11.333], [-2.082, -4.608, -11.332], [-8.317, -1.313, -9.359], [-4.153, -1.313, -9.359], [-8.305, -7.276, -9.293], [-4.166, -7.276, -9.294], [-6.234, -2.914, -9.403], [-10.391, -8.858, -9.394], [-6.235, -8.874, -9.375], [-2.079, -2.912, -9.336], [-8.307, 0.006, -7.269], [-4.16, 0.007, -7.269], [-8.306, -5.887, -7.257], [-4.162, -5.887, -7.258], [-6.234, -4.521, -7.301], [-10.389, -10.442, -7.286], [-6.234, -10.456, -7.277], [-2.078, -4.542, -7.272], [-8.311, -7.249, -5.194], [-4.156, -7.249, -5.194], [-4.156, -1.348, -5.194], [-8.311, -1.348, -5.194], [-10.389, -8.852, -5.194], [-6.233, -8.852, -5.194], [-6.233, -2.951, -5.194], [-2.078, -2.951, -5.194], [-8.311, -5.901, -3.117], [-10.389, -10.455, -3.117], [-4.156, -5.901, -3.117], [-6.233, -10.455, -3.117], [-4.156, 0.0, -3.117], [-6.233, -4.554, -3.117], [0.0, 0.0, -3.117], [-2.078, -4.554, -3.117], [-8.311, -7.249, -1.039], [-4.156, -7.249, -1.039], [-4.156, -1.348, -1.039], [-8.311, -1.348, -1.039], [-10.389, -8.852, -1.039], [-6.233, -8.852, -1.039], [-6.233, -2.951, -1.039], [-2.078, -2.951, -1.039], [-8.311, -5.901, 1.039], [-10.389, -10.455, 1.039], [-4.156, -5.901, 1.039], [-6.233, -10.455, 1.039], [-4.156, 0.0, 1.039], [-6.233, -4.554, 1.039], [0.0, 0.0, 1.039], [-2.078, -4.554, 1.039], [-8.311, -7.249, 3.117], [-4.156, -7.249, 3.117], [-4.156, -1.348, 3.117], [-8.311, -1.348, 3.117], [-10.389, -8.852, 3.117], [-6.233, -8.852, 3.117], [-6.233, -2.951, 3.117], [-2.078, -2.951, 3.117], [-8.311, -5.901, 5.194], [-10.389, -10.455, 5.194], [-4.156, -5.901, 5.194], [-6.233, -10.455, 5.194], [-4.156, 0.0, 5.194], [-6.233, -4.554, 5.194], [0.0, 0.0, 5.194], [-2.078, -4.554, 5.194], [-8.31, -7.278, 7.244], [-4.162, -7.277, 7.246], [-8.337, -1.344, 7.271], [-4.133, -1.343, 7.273], [-6.234, -2.923, 7.266], [-10.391, -8.842, 7.248], [-6.235, -8.882, 7.318], [-2.079, -2.998, 7.326], [-8.306, -5.988, 9.339], [-4.163, -5.988, 9.342], [-6.235, -4.666, 9.247], [-8.329, 0.062, 9.312], [-4.141, 0.064, 9.314], [-10.391, -10.413, 9.335], [-2.078, -4.644, 9.422], [-6.234, -10.361, 9.508], [-4.216, -1.38, 11.271], [-8.262, -1.373, 11.276], [-6.244, -3.085, 11.283], [-4.371, -7.32, 11.467], [-8.108, -7.325, 11.459], [-2.083, -2.969, 11.463], [-10.396, -8.89, 11.48], [-6.238, -9.012, 11.624], [-7.668, -5.704, 13.488], [-4.804, -5.71, 13.512], [-7.66, -0.918, 13.701], [-4.794, -0.906, 13.696], [-10.384, -10.414, 13.887], [-4.88, -10.318, 13.895], [-7.571, -10.306, 13.893], [-8.991, -3.378, 14.012], [-3.468, -3.385, 14.012], [-9.004, -8.02, 14.036], [-3.457, -8.035, 14.035], [-6.236, -3.368, 14.023], [-2.069, -0.922, 14.097], [-2.075, -5.69, 14.042], [-6.254, -6.477, 15.824], [-6.246, -1.694, 16.254], [-11.787, -11.174, 16.283], [-9.004, -11.167, 16.285], [-4.874, -8.801, 16.293], [-7.615, -8.805, 16.31], [-6.241, -11.128, 16.303], [-3.492, -1.719, 16.306], [-8.993, -1.724, 16.308], [-2.08, -4.102, 16.313], [-7.616, -4.115, 16.337], [-10.397, -8.823, 16.349], [-4.882, -4.118, 16.332], [-3.517, -6.446, 16.316], [-8.968, -6.452, 16.329], [-6.247, -0.108, 18.62], [-0.705, -0.104, 18.614], [-7.623, -2.491, 18.634], [-3.477, -0.106, 18.61], [-2.097, -2.476, 18.628], [-9.019, -4.841, 18.667], [-4.864, -2.483, 18.634], [-3.476, -4.838, 18.662], [-10.4, -7.21, 18.684], [-6.251, -4.856, 18.636], [-4.882, -7.193, 18.633], [-3.49, -9.571, 18.655], [-7.612, -7.197, 18.648], [-6.249, -9.563, 18.652], [-9.009, -9.57, 18.661], [-7.631, -0.876, 20.926], [-2.091, -0.876, 20.926], [-9.02, -3.258, 20.987], [-4.865, -0.875, 20.93], [-3.478, -3.258, 20.977], [-2.094, -5.615, 21.021], [-6.249, -3.26, 20.983], [-4.872, -5.618, 20.997], [-3.484, -7.975, 21.009], [-7.622, -5.621, 21.004], [-6.247, -7.968, 21.036], [-4.875, -10.307, 21.014], [-9.013, -7.978, 21.018], [-7.623, -10.321, 21.015], [-10.408, -10.32, 21.016]]}}], "run_times": ["structure search with the learned potential PET-MAD, 8 runs (89 to 193 atoms): 305 to 1,099 s each on 16 vCPUs (AMD EPYC, Intel Xeon).", "r²SCAN relaxation in our DFT code, 4 runs (89 to 193 atoms): 82 to 208 s each on 16 vCPUs (AMD EPYC, Intel Xeon).", "r²SCAN single point in our DFT code (92 atoms): 182 s on 16 vCPUs (AMD EPYC).", "r²SCAN single point in our DFT code, 3 runs (89 to 193 atoms): 98 to 199 s each on 16 vCPUs (AMD EPYC, Intel Xeon)."]}